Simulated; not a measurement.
{"formula": "Rb2MnBr3Cl", "space_group": "Ama2", "property": "refractive index and optical absorption", "method": {"name": "r²SCAN+U+rVV10 by independent particles, moved to HSE06's gap, without excitons, local fields, phonons or spin–orbit coupling", "program": "dft", "known_error": "We have no test on magnets, and in our tests on 54 other crystals with direct gaps over 1.2 eV, it missed the refractive index measured below the gap by 3% on average."}, "notes": ["In a magnet one shift for all transitions is crude, and those within an ion's own shell, which colour many such crystals, are missing.", "The onsets share the error of HSE06's gap. We have no test on such salts of divalent manganese, and in our tests on ten ionic halides without moments, to which it gave 4 to 6 eV, HSE06 was 1.1 to 2.6 eV narrower than the measured band gap.", "The remaining notes are on the crystal's structure and ground state.", "In our tests on five chlorides and bromides, the gap in r²SCAN with a U was up to 1.5 eV too narrow.", "r²SCAN+U+rVV10 can choose the wrong magnetic order, or give one to a crystal that really has none."], "caution": "The crystal's structure or ground state is in some doubt; see the notes after the results.", "structure": {"cell": {"a": 10.973, "b": 10.905, "c": 8.063}, "sites": [["Rb", "4a", 0, 0, 0], ["Rb", "4b", 0.25, 0.202, 0.4272], ["Mn", "4b", 0.25, 0.2861, 0.9366], ["Br", "4b", 0.25, 0.0782, 0.7981], ["Br", "8c", 0.0595, 0.2983, 0.1114], ["Cl", "4b", 0.25, 0.436, 0.7232]], "relaxed_in": "r²SCAN+U+rVV10 (U = 1.7 eV on Mn)", "starting_structure": "a calculated one, made by putting other elements into a structure from the Materials Project or the Crystallography Open Database and relaxing it with the learned potential PET-OMat"}, "values": {"refractive_index_at_long_wavelengths": 1.68, "electronic_permittivity": 2.81, "refractive_index_at_589_nm": 1.7, "refractive_index_at_589_nm_by_polarisation": {"along a": 1.71, "along b": 1.69, "along c": 1.7}, "birefringence_at_long_wavelengths": 0.016, "birefringence_at_589_nm": 0.018, "abbe_number": 36, "onset_of_direct_absorption_at_1_per_μm_eV": 4.96, "onset_above_band_gap_eV": 0.09, "onset_of_direct_absorption_at_10_per_μm_eV": 5.96, "direct_absorption_at_589_nm_per_μm": 0, "efficiency_of_an_ideal_solar_cell_0.5_μm_thick_by_direct_absorption_percent": 0.0}, "ground_state": {"method": "r²SCAN+U+rVV10", "program": "dft", "energy_above_hull_meV_per_atom": 43, "magnetic_order": "ferromagnetic", "kind_of_order_is_decided_in_this_method": false}, "notes_on_the_results": {"notes": ["Every transition is moved up by 0.71 eV, which makes the least direct gap 4.87 eV, as in HSE06. That is also its band gap.", "The transition across r²SCAN+U+rVV10's least direct gap, at Γ, is allowed: its Kane energy 2|p|²/m is 1.84 eV, as a mean over polarisations (5.5 along a, 0.00 along b and 0.00 along c). Another strong transition lies only 0.06 eV higher, and isn't counted.", "Some polarisation reaches 1 per μm at 4.91 eV, and at 5.00 eV all of them do, a spread of 0.09 eV. By axis, it is first reached at 4.91 eV along a, 4.97 eV along b and 5.00 eV along c.", "Up to 12 eV, the mean ε₂, smoothed by 0.1 eV, has peaks of 2.4 at 6.5 eV, 3.8 at 8.5 eV and 3.5 at 9.8 eV.", "The remaining notes are on the crystal's structure and ground state.", "The magnetic order is undecided, since the lowest states are too close to rank with confidence.", "The gap depends on the order: in r²SCAN+U+rVV10 and on the same k-points, another state, with opposed spins and no net moment, has a gap that is 0.22 eV wider."]}, "run_times": {"this_property": ["HSE06 single point with band energies (14 atoms, 16 k-points, bands at 3 k-points, spin-polarised): 60 s on 16 vCPUs (Intel Xeon).", "r²SCAN+U+rVV10 single point with independent-particle optics (14 atoms, 96 k-points, 48-point k-mesh for the optics, 159 bands, k·p interpolation between the k-points, spin-polarised): 2.5 min on 16 vCPUs (Intel Xeon).", "r²SCAN+U+rVV10 single point with independent-particle optics (14 atoms, 96 k-points, 1 k-point for the optics, 49 empty bands, spin-polarised): 2.1 min on 16 vCPUs (Intel Xeon).", "Together these used 89 vCPU-minutes."]}}